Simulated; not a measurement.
{"formula": "LiGe2VO6", "space_group": "P2_1/c", "property": "band gap and magnetic moments under pressure", "method": {"name": "r²SCAN+U (U = 1 eV on V), from cells of slightly less and more volume with the shape and atoms relaxed, at 0 K", "program": "dft", "known_error": "In our tests of r²SCAN on nine mostly stiff crystals without moments, the gap's dE/d ln V was on average 1.0 eV from the measured one and its dE/dP 7 meV per GPa, though a soft crystal's error per GPa can be many times that, and those tests say nothing of a magnet's slopes."}, "notes": ["The remaining notes are on the crystal's structure and ground state.", "In our tests on oxides, the gap in r²SCAN with a U missed measured ones by 0.5 eV on average, and was about as often too wide as too narrow.", "r²SCAN+U can choose the wrong magnetic order, or give one to a crystal that really has none."], "caution": "Some of these results are doubtful; see the notes after them.", "values": {"gap_slope_with_pressure_meV_per_GPa": -4.8, "gap_slope_with_log_volume_eV": 0.49, "least_direct_gap_slope_with_log_volume_eV": 0.43, "log_moment_slope_with_log_volume": 0.16, "hydrostatic_bulk_modulus_GPa": 103}, "structure": {"cell": {"a": 9.865, "b": 8.745, "c": 5.391, "beta": 108.09}, "sites": [["Li", "4e", 0.2446, 0.0103, 0.2857], ["Ge", "4e", 0.0534, 0.1594, 0.7339], ["Ge", "4e", 0.4537, 0.1569, 0.7129], ["V", "4e", 0.2482, 0.6572, 0.2899], ["O", "4e", 0.1114, 0.1873, 0.4575], ["O", "4e", 0.1348, 0.503, 0.3938], ["O", "4e", 0.1343, 0.6671, 0.8867], ["O", "4e", 0.3596, 0.6651, 0.6847], ["O", "4e", 0.3799, 0.5212, 0.2061], ["O", "4e", 0.3831, 0.2083, 0.3808]], "relaxed_in": "r²SCAN+U (U = 1 eV on V)", "starting_structure": "a measured one from the Crystallography Open Database"}, "ground_state": {"method": "r²SCAN+U", "program": "dft", "energy_above_hull_meV_per_atom": 0, "band_gap_eV": 1.74, "magnetic_order": "antiferromagnetic"}, "notes_on_the_results": {"notes": ["With 2% less and more volume (steps of 0.02 in ln V), and the shape and atoms relaxed, in the same magnetic order, the pressure changes by +2.18 and −1.95 GPa, which is a bulk modulus of 103 GPa. Each 1% of volume changes a by 0.31%, b by 0.33% and c by 0.41%, and the angles too.", "The r²SCAN+U gap changes by −11 meV when squeezed and by +9 meV when stretched, so dE/d ln V is 0.49 eV and dE/dP is −4.8 meV per GPa.", "The least direct gap changes by −9 meV when squeezed and by +8 meV when stretched, so its dE/d ln V is 0.43 eV and its dE/dP is −4.2 meV per GPa.", "The integral of the spin density's size, which is 0.21 μB per atom, changes by −0.32% when squeezed and by +0.31% when stretched, so d ln m/d ln V is 0.16.", "A slope of under 1 eV in the volume is within the method's error, so even its sign is unsure."]}, "run_times": {"this_property": ["r²SCAN+U relaxation in a fixed cell, 7 runs (40 atoms, 90 k-points, spin-polarised): from 1.9 min (2 steps) to 6.4 min (6 steps) on 16 vCPUs (AMD EPYC), summing to 29 min.", "r²SCAN+U single point with band energies, 3 runs (40 atoms, 90 k-points, bands at 57 k-points, spin-polarised): 1.9 to 2.2 min each on 16 vCPUs (AMD EPYC), summing to 6.2 min.", "Together these used 9.3 vCPU-hours."]}}